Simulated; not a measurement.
{"formula": "Nb5VRu2", "space_group": "I4/mmm", "property": "orbital make-up of the electronic states", "method": {"name": "r²SCAN, with Löwdin's projections of the states", "program": "our DFT code", "known_error": "In our tests on 61 crystals, our DFT code and VASP agreed within 0.05 eV on a centre and 1 point on a share nine times in ten, but another choice of orbitals often changes a share by 10 to 60% of itself, and typically moves a centre by 0.1 eV, or by 0.3 for an early metal's d and 0.7 for a metal's p."}, "notes": ["Our DFT code projects the states on free atoms' orbitals, made orthogonal by Löwdin's method, and our own script averages over energy, so counts and shares are approximate.", "A shell's centre is the mean energy of the middle 80% of its filled states, over all its element's atoms, and its marks are the means around their 10% and 90% points. Its count includes its share of the bonds, so a formally empty shell has one too.", "Energies are from the Fermi level, and states are counted down to −12 eV, or −17 for Nb 4d and V 3d. A shell may have gaps between its marks, so its centre is a mean and needn't be a level. Weight in a distant band can pull a mark far out, and the centre too.", "Densities of states are of both spins, and are converged to about 5%, except beside narrow peaks and in dips. Those at the Fermi level are averaged over about 0.1 eV, so beside a steep edge they take in its tail.", "The rest of the states lies in shells that aren't named, such as most elements' outer s, or in no orbital, as between the atoms. Most metals' empty p shells aren't projected on, so their neighbours' counts and shares take in part of that weight."], "values": {"filled_shells": {"Nb 4d": {"electrons_per_atom": 4.2, "centre_eV": -2.37, "lower_mark_eV": -4.3, "upper_mark_eV": -0.6}, "V 3d": {"electrons_per_atom": 3.9, "centre_eV": -1.31, "lower_mark_eV": -3.3, "upper_mark_eV": -0.3}, "Ru 4d": {"electrons_per_atom": 7.2, "centre_eV": -3.08, "lower_mark_eV": -4.4, "upper_mark_eV": -1.4}}, "states_at_the_fermi_level_per_eV_per_atom": 0.53, "mean_states_per_eV_per_atom_in_ranges_from_the_fermi_level": {"−1.5 to 0 eV": 0.97, "−0.3 to 0 eV": 0.57, "0 to 0.3 eV": 0.59, "0 to 1.5 eV": 0.97}, "shares_at_the_fermi_level_percent": {"Nb 4d": 47, "V 3d": 23, "Ru 4d": 16, "the rest": 14}, "states_at_the_fermi_level_per_eV_per_atom_of_its_element": {"Nb 4d": 0.39, "V 3d": 0.98, "Ru 4d": 0.33}}, "structure": {"cell": {"a": 6.38, "c": 6.358}, "sites": [["Nb", "2a", 0, 0, 0], ["Nb", "8f", 0.25, 0.25, 0.25], ["V", "2b", 0, 0, 0.5], ["Ru", "4c", 0, 0.5, 0]], "relaxed_in": "r²SCAN", "starting_structure": "a calculated one from the Alexandria database"}, "ground_state": {"method": "r²SCAN", "program": "our DFT code", "energy_above_hull_meV_per_atom": 21, "magnetic_order": "none"}, "notes_on_the_results": {"notes": ["Within 1.5 eV of the Fermi level the density of states, per eV and atom and averaged over about 0.1 eV, is highest (1.60) at +1.40 eV. Within 1.5 eV of the Fermi level it is lowest (0.53) at +0.05 eV."]}, "run_times": {"this_property": ["Our DFT code, r²SCAN single point with density of states (8 atoms, 8×8×8 k-mesh, 15×15×15 k-mesh for the density of states): 16 s on 16 vCPUs (AMD EPYC)."]}}